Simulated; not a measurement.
{"material": "amorphous Al₀.₈Sc₀.₂O₁.₅ on GaAs", "family": "amorphous insulators on silicon, germanium and other cubic channels", "design": {"channel": "GaAs", "host": "Al", "guest": "Sc", "share": 0.2, "nitrogen": 0}, "what": "one cell of amorphous Al₀.₈Sc₀.₂O₁.₅", "formula": "Al40Sc10O75", "method": "Quenched from the melt with the learned potential PET-MAD, which also gave the vibrations, and relaxed with its cell in r²SCAN (our DFT code). The gap with vibrations is from one snapshot, so its difference from the gap at rest is noisy. A gap is at Γ. It passes over one filled level for every 20 anions, and up to as many empty ones that are spread over fewer than ten atoms. Our DFT code is version 0.2.0, and VASP is version 6.6.1, in our patched build r10. PET-MAD gives forces in two ways, as the gradient of its energy and by a quicker direct prediction, which needn't agree with it. This cell was quenched with the gradient, and the glasses in the method's own check against measurements with the direct forces. The optical permittivity is from r²SCAN in VASP.", "check_against_measurements": {"summary": "This method failed its check, against internal photoemission from one group on 12 channels and photoemission from seven groups on silicon. Between channels, a change in the insulator's conduction edge over the channel's valence edge was 0.68 eV off (root mean square), where 0.5 was allowed and predicting no change gives 0.70. A change of insulator was 0.69 eV off for electrons, against 0.64, and 0.87 for holes, against 0.92. Without silica, both were about twice as far off as predicting no change. Against internal photoemission, the conduction edges of insulators other than silica lay 0.5 eV too low on silicon, on average, and 0.5 eV too high on germanium. Barriers for holes were 0.7 eV too high on average, and Al₂O₃'s and HfO₂'s on silicon 0.9 to 2.3 eV too high. Nine of the alloy channels weren't compared, SiGe among them. The channel's gap, which the barrier for electrons subtracts, is unchecked, as are the density, the permittivity and the bonds.", "properties": {}}, "caveats": ["By our own rule, a cell is partly crystallised if its cations' strongest Bragg peak is over half a perfect crystal's. Glassy ones have 0.15 to 0.4 of it, and some lie between.", "The hybrid's gaps of these glasses can miss those of real films by about 2 eV either way. Silica's is 9.9 eV against a measured 8.9 (Afanas'ev and Stesmans, 2000)."], "quench_ps": 13.8, "partly_crystallised": false, "density_g_cm3": 3.193, "optical_permittivity_zz": 3.017, "gap_ev": {"r2scan": 4.608, "hse06": 5.716, "dielectric_dependent_pbe0": 7.278, "dielectric_dependent_pbe0_with_vibrations": 6.893}, "cations": {"Al": {"anions_around": 4.525, "median_bond_angstrom": 1.802}, "Sc": {"anions_around": 6.0, "median_bond_angstrom": 2.109}}, "largest_force_left_ev_angstrom": 0.032, "structure_from_learned_potential": {"lattice_angstrom": [[11.208, 0.0, 0.0], [0.0, 11.208, 0.0], [0.0, 0.0, 11.208]], "sites_fractional": [["Sc", 0.4889, 0.4871, 0.9348], ["O", 0.8604, 0.0149, 0.7015], ["O", 0.2603, 0.919, 0.9197], ["O", 0.0742, 0.911, 0.3089], ["O", 0.6403, 0.9688, 0.8256], ["O", 0.1914, 0.2634, 0.4673], ["O", 0.8712, 0.7658, 0.5981], ["Al", 0.9076, 0.4777, 0.6336], ["O", 0.2984, 0.8083, 0.4855], ["O", 0.8917, 0.7955, 0.1632], ["O", 0.1159, 0.1392, 0.6784], ["O", 0.6689, 0.4831, 0.3627], ["O", 0.0634, 0.0337, 0.8726], ["O", 0.3276, 0.4906, 0.5701], ["Al", 0.4468, 0.8468, 0.5217], ["O", 0.0015, 0.4616, 0.2916], ["Al", 0.9065, 0.7715, 0.0043], ["Al", 0.1395, 0.164, 0.8344], ["Sc", 0.6609, 0.3632, 0.6969], ["Sc", 0.696, 0.2759, 0.9917], ["O", 0.5715, 0.3149, 0.8694], ["Al", 0.816, 0.7416, 0.4504], ["Al", 0.2478, 0.7901, 0.8033], ["Al", 0.1112, 0.9548, 0.0009], ["Al", 0.3043, 0.6549, 0.5443], ["Sc", 0.3752, 0.7859, 0.0133], ["Al", 0.497, 0.9658, 0.759], ["O", 0.8541, 0.3011, 0.2665], ["O", 0.2753, 0.1975, 0.9094], ["Al", 0.6347, 0.5043, 0.2021], ["Al", 0.7534, 0.6742, 0.666], ["Al", 0.3522, 0.0536, 0.9747], ["O", 0.7474, 0.8214, 0.3362], ["O", 0.4837, 0.9773, 0.6018], ["Sc", 0.5496, 0.1442, 0.5382], ["Sc", 0.0361, 0.9756, 0.7], ["Al", 0.8411, 0.4567, 0.332], ["O", 0.6933, 0.0132, 0.4897], ["O", 0.1283, 0.5161, 0.8567], ["O", 0.0636, 0.8014, 0.0062], ["Al", 0.421, 0.2431, 0.8249], ["O", 0.2587, 0.6594, 0.7002], ["Al", 0.1415, 0.5444, 0.7074], ["O", 0.3517, 0.3949, 0.8221], ["Sc", 0.6436, 0.8192, 0.9394], ["O", 0.8303, 0.9111, 0.9467], ["Al", 0.0126, 0.7732, 0.2594], ["O", 0.1101, 0.4188, 0.6096], ["O", 0.464, 0.2695, 0.6712], ["O", 0.4149, 0.8276, 0.7784], ["Al", 0.1842, 0.9127, 0.4355], ["Al", 0.4243, 0.4257, 0.6728], ["O", 0.2723, 0.0356, 0.4131], ["Al", 0.8101, 0.5388, 0.0254], ["Al", 0.0366, 0.7414, 0.6082], ["O", 0.9796, 0.0125, 0.0982], ["O", 0.6869, 0.1911, 0.6498], ["O", 0.1341, 0.6795, 0.2585], ["O", 0.8127, 0.1808, 0.8778], ["Al", 0.7348, 0.7556, 0.1837], ["O", 0.8857, 0.4571, 0.4833], ["O", 0.0696, 0.8908, 0.5411], ["Al", 0.5667, 0.3489, 0.3934], ["Al", 0.7859, 0.0284, 0.841], ["O", 0.0983, 0.8134, 0.7468], ["O", 0.7053, 0.1103, 0.0662], ["O", 0.9435, 0.6185, 0.975], ["O", 0.5576, 0.4324, 0.5475], ["Al", 0.9942, 0.034, 0.2532], ["Al", 0.2193, 0.4126, 0.4916], ["O", 0.7673, 0.5206, 0.6983], ["O", 0.3683, 0.7187, 0.1778], ["O", 0.6047, 0.6646, 0.2122], ["O", 0.9415, 0.6851, 0.3753], ["O", 0.4718, 0.9421, 0.029], ["Al", 0.4785, 0.7207, 0.2879], ["O", 0.6935, 0.6672, 0.5169], ["O", 0.4667, 0.167, 0.0677], ["Al", 0.3044, 0.1831, 0.3923], ["O", 0.253, 0.6939, 0.9301], ["Al", 0.5036, 0.6887, 0.7563], ["O", 0.5712, 0.048, 0.2733], ["O", 0.5043, 0.6812, 0.9327], ["Al", 0.0765, 0.5802, 0.3712], ["O", 0.4427, 0.2467, 0.4329], ["O", 0.4441, 0.6049, 0.3865], ["O", 0.5196, 0.5276, 0.7536], ["Sc", 0.0358, 0.2533, 0.572], ["O", 0.9017, 0.3312, 0.6971], ["Al", 0.0102, 0.3203, 0.2266], ["O", 0.471, 0.6981, 0.5907], ["O", 0.2142, 0.488, 0.3578], ["Al", 0.9126, 0.3026, 0.8523], ["O", 0.6812, 0.8956, 0.1216], ["O", 0.6714, 0.2365, 0.4169], ["Al", 0.7907, 0.0915, 0.5842], ["O", 0.0656, 0.1706, 0.2751], ["O", 0.0631, 0.2896, 0.8749], ["O", 0.9946, 0.6017, 0.6827], ["O", 0.1599, 0.532, 0.0758], ["O", 0.6383, 0.4681, 0.0428], ["O", 0.1359, 0.6448, 0.51], ["O", 0.5334, 0.372, 0.2361], ["O", 0.219, 0.049, 0.0861], ["Al", 0.5707, 0.5775, 0.4797], ["Al", 0.1063, 0.6336, 0.9675], ["O", 0.656, 0.7404, 0.7655], ["Al", 0.6453, 0.9425, 0.3571], ["Al", 0.8144, 0.9964, 0.1034], ["O", 0.8367, 0.0496, 0.2684], ["Al", 0.5666, 0.041, 0.1192], ["O", 0.8345, 0.3951, 0.9541], ["O", 0.7501, 0.6972, 0.0215], ["O", 0.434, 0.0842, 0.8328], ["Sc", 0.2663, 0.5656, 0.2032], ["O", 0.7983, 0.5304, 0.1884], ["O", 0.898, 0.1583, 0.4875], ["Sc", 0.2005, 0.3918, 0.9612], ["Al", 0.8025, 0.1806, 0.3556], ["Al", 0.1815, 0.1777, 0.1626], ["O", 0.3704, 0.4168, 0.066], ["O", 0.3062, 0.2323, 0.2396], ["Al", 0.424, 0.2939, 0.1528], ["O", 0.1081, 0.3029, 0.1047], ["O", 0.5191, 0.8419, 0.3825]]}, "structure_after_r2scan": {"lattice_angstrom": [[11.108, -0.256, -0.107], [-0.256, 11.013, -0.135], [-0.107, -0.135, 11.61]], "sites_fractional": [["Sc", 0.4848, 0.4915, 0.9404], ["O", 0.8575, 0.0189, 0.6948], ["O", 0.2631, 0.9259, 0.918], ["O", 0.0584, 0.8997, 0.3189], ["O", 0.6403, 0.9683, 0.8205], ["O", 0.2, 0.2624, 0.4732], ["O", 0.8652, 0.739, 0.5858], ["Al", 0.9044, 0.4726, 0.6332], ["O", 0.294, 0.8117, 0.4881], ["O", 0.8999, 0.7779, 0.1628], ["O", 0.1132, 0.1484, 0.6868], ["O", 0.7087, 0.4725, 0.3425], ["O", 0.0582, 0.0305, 0.8705], ["O", 0.3621, 0.5161, 0.5577], ["Al", 0.449, 0.8514, 0.5112], ["O", 0.0141, 0.4615, 0.2783], ["Al", 0.906, 0.7739, 0.0062], ["Al", 0.1329, 0.169, 0.839], ["Sc", 0.6074, 0.3648, 0.6767], ["Sc", 0.6845, 0.2746, 0.9733], ["O", 0.5559, 0.3221, 0.8625], ["Al", 0.794, 0.7114, 0.4438], ["Al", 0.2511, 0.7979, 0.8098], ["Al", 0.1138, 0.9595, 0.995], ["Al", 0.288, 0.6688, 0.562], ["Sc", 0.3727, 0.7885, 0.0235], ["Al", 0.4986, 0.9773, 0.7498], ["O", 0.8655, 0.2956, 0.2609], ["O", 0.2749, 0.1963, 0.9087], ["Al", 0.6434, 0.4976, 0.1962], ["Al", 0.7361, 0.6636, 0.6556], ["Al", 0.3596, 0.0599, 0.9698], ["O", 0.7543, 0.8055, 0.3307], ["O", 0.4879, 0.9815, 0.5963], ["Sc", 0.5589, 0.1235, 0.4907], ["Sc", 0.0375, 0.9801, 0.6953], ["Al", 0.8568, 0.4665, 0.2929], ["O", 0.7068, 0.0087, 0.4773], ["O", 0.1169, 0.5147, 0.8752], ["O", 0.0645, 0.8063, 0.0035], ["Al", 0.406, 0.2519, 0.8221], ["O", 0.2652, 0.6484, 0.715], ["Al", 0.1365, 0.542, 0.7338], ["O", 0.3347, 0.4101, 0.851], ["Sc", 0.6414, 0.8243, 0.9372], ["O", 0.828, 0.915, 0.945], ["Al", 0.9992, 0.7507, 0.2765], ["O", 0.1903, 0.4176, 0.6495], ["O", 0.4229, 0.3041, 0.6772], ["O", 0.4141, 0.8362, 0.7763], ["Al", 0.1755, 0.9073, 0.4367], ["Al", 0.3598, 0.4499, 0.7043], ["O", 0.2691, 0.0314, 0.4074], ["Al", 0.8051, 0.5398, 0.0105], ["Al", 0.0305, 0.7364, 0.614], ["O", 0.9776, 0.0126, 0.1006], ["O", 0.6682, 0.1944, 0.6284], ["O", 0.13, 0.6771, 0.299], ["O", 0.8067, 0.1806, 0.8694], ["Al", 0.7395, 0.749, 0.1747], ["O", 0.9763, 0.4399, 0.5003], ["O", 0.0641, 0.8888, 0.5438], ["Al", 0.5893, 0.356, 0.3861], ["Al", 0.7906, 0.025, 0.8331], ["O", 0.1071, 0.8156, 0.74], ["O", 0.7049, 0.1185, 0.0682], ["O", 0.9407, 0.6215, 0.9705], ["O", 0.5708, 0.4324, 0.5214], ["Al", 0.9914, 0.0209, 0.2528], ["Al", 0.2522, 0.4101, 0.5013], ["O", 0.7579, 0.5064, 0.6738], ["O", 0.3698, 0.7257, 0.1829], ["O", 0.6071, 0.6565, 0.2027], ["O", 0.916, 0.6429, 0.3714], ["O", 0.4782, 0.9473, 0.0267], ["Al", 0.489, 0.7166, 0.2833], ["O", 0.6638, 0.6599, 0.5153], ["O", 0.4682, 0.1715, 0.0711], ["Al", 0.3053, 0.1823, 0.3913], ["O", 0.2506, 0.7003, 0.9294], ["Al", 0.4957, 0.6966, 0.757], ["O", 0.5755, 0.0417, 0.2742], ["O", 0.4999, 0.6898, 0.9323], ["Al", 0.0682, 0.5535, 0.4031], ["O", 0.4503, 0.2439, 0.4285], ["O", 0.4426, 0.599, 0.3684], ["O", 0.4987, 0.5342, 0.7496], ["Sc", 0.0448, 0.2675, 0.5723], ["O", 0.9288, 0.334, 0.7], ["Al", 0.0213, 0.3115, 0.231], ["O", 0.4605, 0.7127, 0.5918], ["O", 0.2127, 0.4834, 0.3796], ["Al", 0.9111, 0.3065, 0.8486], ["O", 0.6898, 0.8936, 0.1242], ["O", 0.6807, 0.233, 0.402], ["Al", 0.7886, 0.1003, 0.5827], ["O", 0.0716, 0.1614, 0.276], ["O", 0.0562, 0.2862, 0.8954], ["O", 0.9963, 0.5939, 0.693], ["O", 0.1658, 0.5522, 0.0886], ["O", 0.6346, 0.4583, 0.0407], ["O", 0.1287, 0.6468, 0.5263], ["O", 0.5375, 0.3753, 0.2396], ["O", 0.2236, 0.0491, 0.0834], ["Al", 0.5149, 0.5794, 0.5028], ["Al", 0.1046, 0.6402, 0.9767], ["O", 0.6554, 0.7336, 0.7633], ["Al", 0.6658, 0.9371, 0.343], ["Al", 0.8127, 0.0069, 0.0973], ["O", 0.8345, 0.0438, 0.2699], ["Al", 0.5661, 0.05, 0.1245], ["O", 0.8226, 0.3999, 0.9342], ["O", 0.7462, 0.6982, 0.0135], ["O", 0.4381, 0.0935, 0.8291], ["Sc", 0.2571, 0.5787, 0.2333], ["O", 0.8066, 0.5324, 0.1635], ["O", 0.9015, 0.1678, 0.4914], ["Sc", 0.1972, 0.4004, 0.9817], ["Al", 0.8152, 0.1815, 0.3556], ["Al", 0.1858, 0.1715, 0.1667], ["O", 0.373, 0.4179, 0.0717], ["O", 0.3116, 0.231, 0.244], ["Al", 0.4246, 0.2991, 0.156], ["O", 0.1189, 0.3006, 0.1156], ["O", 0.5273, 0.8409, 0.3807]]}, "run_times": ["r²SCAN and HSE06 on the channel's crystal in our DFT code (8 atoms): 46 s on 16 vCPUs (Intel Xeon).", "melt and quench of the insulator on the channel with PET-MAD, 10 runs (250 atoms): 623 to 1,320 s each on 16 vCPUs (AMD EPYC, Intel Xeon).", "r²SCAN relaxation of the stack in our DFT code, 10 runs (250 atoms): 153 to 406 s each on 16 vCPUs (AMD EPYC, Intel Xeon).", "melt, quench and vibrations of the glass with PET-MAD, on its energy's gradient, 6 runs (125 atoms): 2,497 to 2,616 s each on 4 vCPUs (Intel Xeon).", "r²SCAN relaxation of the glass in our DFT code, 6 runs (125 atoms): 159 to 371 s each on 16 vCPUs (Intel Xeon).", "levels of the glass in our DFT code, once with HSE06 and twice with dielectric-dependent PBE0, 6 runs (125 atoms): 276 to 1,041 s each on 16 vCPUs (Intel Xeon)."]}